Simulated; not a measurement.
{"formula": "Rb3AgPb2F9", "space_group": "P-3m1", "property": "relaxed structure and formation energy", "method": {"name": "r²SCAN", "program": "dft", "known_error": "On oxides and halides in our tests, it missed measured formation enthalpies by 0.07 eV per atom and volumes by 1% on average. Its competing phases and elements may have used any of our builds. Put on one zero, their energies agreed within 0.13 meV per atom in nine of ten, but about one magnetic run in fifty ended in another state."}, "notes": ["A learned potential took the relaxation's first steps, and DFT finished it. No distortion of lower symmetry was looked for, except any that an order of spins or orbitals brings, so the crystal may be unstable against one.", "The values with spin–orbit coupling rest on a further run, with no atom moved and the spins started along c. All the others leave it out. In our tests on four compounds of Pb, formation energies lay 0.12 eV per atom below measured enthalpies on average without the coupling, and 0.03 below with it.", "The hull is built from a list of measured and predicted phases of these elements, in the same method. Most of those were relaxed by a learned potential and then loosely by DFT, which in a few left the potential's cell as it was.", "In our tests the cohesive energies of 22 transition metals missed by 0.4 eV per atom on average, and a compound carries its elements' errors in proportion.", "Without spin–orbit coupling, which lowers free atoms of Tl, Pb, Bi and Po, the cohesive energy is too high.", "A label such as Rb1 counts that element's sites, in the structure's order.", "The formation energy is relative to bcc Rb, fcc Ag, fcc Pb and F₂ molecules.", "Our list of phases has no other structure of this formula, so none was compared.", "Without a U, r²SCAN can turn an insulating oxide or halide with moments into a metal.", "r²SCAN can give a metal moments that are too large, or that the real one lacks, and can choose the wrong order."], "values": {"formation_energy_eV_per_atom": -2.44, "energy_above_hull_meV_per_atom": 55, "cohesive_energy_eV_per_atom": 3.68, "band_gap_eV": 0.0, "states_at_fermi_level_per_eV_per_atom": null, "unenhanced_sommerfeld_coefficient_mJ_per_K2_per_mol_of_atoms": null, "density_g_per_cm3": 5.27, "volume_Å3_per_atom": 19.96, "magnetic_order": "antiferromagnetic", "kind_of_order_is_decided_in_this_method": true, "net_moment_μB_per_formula_unit": 0.0, "formation_energy_with_spin_orbit_eV_per_atom": -2.394, "band_gap_with_spin_orbit_eV": 0.0, "states_at_fermi_level_with_spin_orbit_per_eV_per_atom": null, "dimensions_of_bonding": 3, "is_polar": false, "nearest_neighbours_Å": {"Ag–F": 2.27, "Pb–F": 2.33, "Rb–F": 3.13}, "neighbours": {"Rb1": "12 F (6 at 3.26 and 6 at 3.33 Å) [RbF₁₂ cuboctahedron]", "Rb2": "12 F (3 at 3.13, 6 at 3.26 and 3 at 3.44 Å) [RbF₁₂ cuboctahedron]", "Ag": "6 F at 2.27 Å [AgF₆ octahedron]", "Pb": "6 F (3 at 2.33 and 3 at 2.36 Å) [PbF₆ octahedron]", "F1": "2 Pb at 2.36 Å (180° apart) and 4 Rb (2 at 3.26 and 2 at 3.44 Å)", "F2": "1 Ag at 2.27 Å, 1 Pb at 2.33 Å (Ag–F–Pb 180°) and 4 Rb (1 at 3.13, 2 at 3.26 and 1 at 3.33 Å)"}, "shortest_distances_of_other_pairs_Å": {"Rb–Pb": 3.81, "Rb–Ag": 3.95}, "lowest_mixture_of_other_formulas": [{"formula": "RbPbF3", "space_group": "Pnma", "share_of_atoms": 0.333, "formation_energy_eV_per_atom": -2.706, "structure_is_by_analogy": true}, {"formula": "Rb2PbF6", "space_group": "P-3m1", "share_of_atoms": 0.3, "formation_energy_eV_per_atom": -2.636, "structure_is_by_analogy": true}, {"formula": "Rb2PbF5", "space_group": "Pmc2_1", "share_of_atoms": 0.267, "formation_energy_eV_per_atom": -2.694, "structure_is_by_analogy": true}, {"formula": "Ag2F", "space_group": "P-3m1", "share_of_atoms": 0.1, "formation_energy_eV_per_atom": -0.847, "structure_is_from": "the Materials Project"}], "energy_above_that_mixture_meV_per_atom": 55}, "structure": {"cell": {"a": 6.524, "c": 8.123}, "sites": [["Rb", "1a", 0, 0, 0], ["Rb", "2d", "1/3", "2/3", 0.3547], ["Ag", "1b", 0, 0, 0.5], ["Pb", "2d", "1/3", "2/3", 0.824], ["F", "3e", 0.5, 0, 0], ["F", "6i", 0.1646, 0.8354, 0.6602]], "relaxed_in": "r²SCAN", "before_relaxation": {"source": "a calculated one from the Alexandria database", "space_group": "P-3m1", "cell": {"a": 6.633, "c": 8.229}, "sites": [["Rb", "1a", 0, 0, 0], ["Rb", "2d", "1/3", "2/3", 0.3549], ["Ag", "1b", 0, 0, 0.5], ["Pb", "2d", "1/3", "2/3", 0.8255], ["F", "3e", 0.5, 0, 0], ["F", "6i", 0.1661, 0.8339, 0.6618]]}}, "notes_on_the_results": {"notes": ["Through its 6 F, Ag shares corners with 6 Pb. Through its 6 F, Pb shares corners with 3 Ag and 3 Pb (Pb–F–Pb 180°). That count leaves out Rb.", "Its Fermi level lies about 0.3 eV below a gap of about 3.7 eV, with 2 holes between them for every 30 atoms.", "No value is given for the states at the Fermi level or the Sommerfeld coefficient, since the states vary too steeply with energy there for an average to describe them."]}, "run_times": {"relaxation_and_ground_state": ["The learned potential PET-MAD, first guess at the structure, which DFT may not use (15 atoms): 12 s on 4 vCPUs (AMD EPYC).", "r²SCAN single point, 9 runs (15 atoms): from 5 s (100 k-points, light settings) to 65 s (36 k-points, spin-polarised, light settings) on 4 vCPUs, summing to 2.8 min.", "r²SCAN single point, 9 runs (spin-polarised): from 7 s (30 atoms, 50 k-points, light settings) to 42 s (30 atoms, 144 k-points) on 16 vCPUs, summing to 2.7 min.", "r²SCAN relaxation (15 atoms, 144 k-points, spin-polarised, 5 steps): 21 s on 16 vCPUs (Intel Xeon).", "r²SCAN single point with band energies (30 atoms, 144 k-points, bands at 57 k-points, spin-polarised): 99 s on 16 vCPUs (AMD EPYC).", "r²SCAN single point with density of states (30 atoms, 50 k-points, 400-point k-mesh for the density of states, spin-polarised): 41 s on 16 vCPUs (Intel Xeon).", "r²SCAN+SOC single point with density of states (30 atoms, 50 k-points, 400-point k-mesh for the density of states): 2.2 min on 16 vCPUs (Intel Xeon).", "Together these used 2.2 vCPU-hours."]}}